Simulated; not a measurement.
{"formula": "Ca2TaVO6", "space_group": "P2_1/c", "property": "Bader charges", "method": {"name": "r²SCAN+U (U = 1 eV on V), with Bader's analysis of the density", "program": "our DFT code", "known_error": "In our tests on over 100 crystals, our DFT code's and VASP's mean charges of an element differed by 0.01 e in the median, and by about 0.3 e at most, in perchlorates, where our DFT code's match a calculation with all the electrons."}, "notes": ["A Bader charge is not an oxidation state: in a salt it's usually smaller, and in an alloy it also counts how the atoms share the space.", "Our own script averages the atoms' charges, and gives any maximum of the density on a bond between two like atoms of a non-metal or metalloid to those atoms.", "The values leave out spin–orbit coupling.", "The remaining notes are on the crystal's structure and ground state.", "In our tests on oxides, the gap in r²SCAN with a U missed measured ones by 0.5 eV on average, and was about as often too wide as too narrow.", "r²SCAN+U can choose the wrong magnetic order, or give one to a crystal that really has none."], "values": {"mean_charges_e": {"Ca": 1.6, "Ta": 2.97, "V": 1.98, "O": -1.36}, "mean_basin_volumes_Å3": {"Ca": 11.4, "Ta": 8.8, "V": 7.8, "O": 12.9}}, "structure": {"cell": {"a": 5.443, "b": 5.566, "c": 9.422, "beta": 125.26}, "sites": [["Ca", "4e", 0.2629, 0.0476, 0.7509], ["Ta", "2a", 0, 0, 0], ["V", "2d", 0.5, 0, 0.5], ["O", "4e", 0.1625, 0.0257, 0.25], ["O", "4e", 0.2476, 0.7129, 0.0484], ["O", "4e", 0.3382, 0.2066, 0.0443]], "relaxed_in": "r²SCAN+U (U = 1 eV on V)", "starting_structure": "a calculated one from the Alexandria database"}, "ground_state": {"method": "r²SCAN+U", "program": "our DFT code", "energy_above_hull_meV_per_atom": 0, "magnetic_order": "antiferromagnetic"}, "run_times": {"this_property": ["Our DFT code, r²SCAN+U single point with Bader charges (40 atoms, 96 k-points, spin-polarised): 1.9 min on 16 vCPUs (AMD EPYC)."]}}